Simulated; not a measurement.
{"formula": "MgZr3PdPt2In2", "space_group": "Amm2", "property": "surface energy and work function", "of": {"face": "(1 3 1)", "terminations": ["PdIn, with Zr at 0.46 Å beneath it as cut", "2 Pt, with 2 Zr at 0.28 Å beneath it as cut"]}, "method": {"name": "r²SCAN on a slab", "program": "dft", "known_error": "In our r²SCAN tests, work functions were 0.2 eV too low on average and up to 0.7 (37 faces of 16 crystals), and five elements' mean surface energies within 21% of measurement; compounds' are untested."}, "notes": ["The surface stress is rough: in our test on one face of a metal, it went from 0.8 to 1.9 N/m with the mesh and the thickness.", "The slab's two sides differ, so its energy and stress are their means, and any pair of numbers is in the order of the terminations.", "The slab is bare and stoichiometric. A learned potential (PET-OMat) chose its cut and starting positions, from which r²SCAN relaxed it, with its middle held. A reconstruction may have been missed, and no other thickness was tried.", "The values leave out spin–orbit coupling."], "values": {"mean_surface_energy_J_per_m2": 1.45, "work_function_eV": [4.3, 4.08], "mean_tensile_surface_stress_averaged_over_directions_N_per_m": 1.5, "outer_atoms_move_out_from_slab_middle_A": [{"Pd": -0.04, "In": 0.17}, {"Pt": {"least": -0.37, "greatest": -0.26}}]}, "structure": {"cell": {"a": 3.575, "b": 13.133, "c": 7.392}, "sites": [["Mg", "2a", 0, 0, 0], ["Zr", "2b", 0.5, 0, 0.3338], ["Zr", "4e", 0.5, 0.1997, 0.9545], ["Pd", "2b", 0.5, 0, 0.7464], ["Pt", "4d", 0, 0.1629, 0.2378], ["In", "4d", 0, 0.1329, 0.6154]], "relaxed_in": "r²SCAN", "starting_structure": "a calculated one from the Open Quantum Materials Database", "slab": {"atoms": 36, "thickness_A": 10.4, "surface_cell": {"a": 8.21, "b": 8.34, "gamma": 102.3}}}, "ground_state": {"method": "r²SCAN", "program": "dft", "energy_above_hull_meV_per_atom": 21, "magnetic_order": "none"}, "notes_on_the_results": {"notes": ["The cut breaks 9.0 Zr–In (3.07 to 3.25 Å), 9.0 Zr–Pt (2.79 to 3.00 Å), 4.5 Mg–Zr (3.05 to 3.19 Å), 4.5 Zr–Zr (3.57 Å), 3.0 Pd–In (2.68 Å), 1.5 Mg–Pd (2.59 Å), 1.5 Mg–Pt (2.77 Å), 1.5 Pt–In (2.83 Å) and 1.5 Zr–Pd (3.04 Å) bonds per nm², for the two new faces together.", "Another cut of this face gives 1.49 J/m², as the mean of its two sides."]}, "run_times": {"this_property": ["The learned potential PET-OMat, first guess at the structure, which DFT may not use (9 atoms): 7 s on 4 vCPUs (AMD EPYC).", "The learned potential PET-OMat, screening and relaxations of candidate slabs, 3 runs (at most 112 atoms): from 37 s (1 face) to 4.5 min (12 faces) on 16 vCPUs (AMD EPYC), summing to 5.9 min.", "r²SCAN relaxation in a fixed cell, 5 runs (cell with vacuum): from 16 s (18 atoms, 55 k-points, 5 steps) to 8.6 min (72 atoms, 15 k-points, 6 steps) on 16 vCPUs, summing to 14 min.", "r²SCAN single point, 10 runs: from 21 s (9 atoms, 1,280 k-points) to 2.5 min (72 atoms, 28 k-points, cell with vacuum) on 16 vCPUs, summing to 14 min.", "Together these used 9.1 vCPU-hours.", "These runs were for 5 cuts of its faces together."]}}